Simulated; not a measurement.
{"formula": "KMgAlBr6", "space_group": "P-31c", "property": "effective masses", "method": {"name": "r²SCAN+rVV10 without spin–orbit coupling or phonons, as the bare bands' conductivity masses, averaged over each edge's carriers at 300 K", "program": "The DFT code and BoltzTraP2 26.3.1", "known_error": "We have no test on bands as narrow as its holes', whose masses depend strongly on the functional, and whose real carriers often hop as small polarons, while in our tests the electrons' masses of 12 semiconductors were 8% off HSE06's."}, "notes": ["A carrier's mass is the harmonic mean over directions.", "The distance to the next band is the least at one k-point, among the states within 0.1 eV of the edge.", "The remaining notes are on the crystal's structure and ground state.", "The gap of a halide in r²SCAN+rVV10 is typically 25 to 35% too narrow, by our tests."], "caution": "Some of these results are doubtful; see the notes after them.", "structure": {"cell": {"a": 6.695, "c": 14.124}, "sites": [["K", "2b", 0, 0, 0], ["Mg", "2c", "1/3", "2/3", 0.25], ["Al", "2d", "2/3", "1/3", 0.25], ["Br", "12i", 0.0166, 0.3753, 0.6463]], "relaxed_in": "r²SCAN+rVV10", "starting_structure": "a calculated one from the Alexandria database"}, "values": {"electron_mass_mₑ": 0.55, "electron_masses_by_direction_mₑ": {"in the ab plane": 0.52, "along c": 0.6}, "electron_density_of_states_mass_mₑ": 0.51, "effective_density_of_conduction_states_at_300_K_per_cm3": 9.2e+18, "conduction_bottom_at": "Γ", "distance_to_the_next_conduction_band_eV": 0.22, "hole_mass_mₑ": 4.0, "hole_masses_by_direction_mₑ": {"in the ab plane": 3.4, "along c": 5.9}, "hole_density_of_states_mass_mₑ": 8.7, "effective_density_of_valence_states_at_300_K_per_cm3": 6.4e+20, "valence_top_at": "M", "distance_to_the_next_valence_band_eV": 0.0}, "ground_state": {"method": "r²SCAN+rVV10", "program": "dft", "energy_above_hull_meV_per_atom": 68, "magnetic_order": "none"}, "notes_on_the_results": {"notes": ["With spin–orbit coupling the valence top is at Γ, so the holes' masses may differ from these."]}, "run_times": {"this_property": ["r²SCAN+rVV10 single point with band energies, 5 runs (18 atoms, 32 k-points): from 6 s (bands at 17 k-points) to 21 s (bands at 123 k-points) on 16 vCPUs, summing to 73 s.", "r²SCAN+rVV10 single point with band energies (18 atoms, 32 k-points, bands at 3 k-points): 5 s on 4 vCPUs (AMD EPYC).", "BoltzTraP2, band interpolation and Boltzmann transport (18 atoms, 11 bands, 305 irreducible k-points): 9 s on 4 vCPUs (AMD EPYC).", "Together these used 20 vCPU-minutes."]}}